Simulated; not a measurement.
{"formula": "WRhIr2", "space_group": "Amm2", "property": "Bader charges", "method": {"name": "r²SCAN, with Bader's analysis of the density", "program": "our DFT code", "known_error": "In our tests on over 100 crystals, our DFT code's and VASP's mean charges of an element differed by 0.01 e in the median, and by about 0.3 e at most, in perchlorates, where our DFT code's match a calculation with all the electrons."}, "notes": ["A Bader charge is not an oxidation state: in a salt it's usually smaller, and in an alloy it also counts how the atoms share the space.", "Our own script averages the atoms' charges, and gives any maximum of the density on a bond between two like atoms of a non-metal or metalloid to those atoms.", "Electrons between the atoms, as in an electride, count as an atom's unless the density has a maximum there.", "The values leave out spin–orbit coupling."], "structure": {"cell": {"a": 4.38, "b": 5.489, "c": 9.523}, "sites": [["W", "2a", 0, 0, 0], ["W", "2b", 0.5, 0, 0.3346], ["Rh", "4d", 0, 0.2489, 0.2508], ["Ir", "2a", 0, 0, 0.5016], ["Ir", "2b", 0.5, 0, 0.8345], ["Ir", "4e", 0.5, 0.2491, 0.5856]], "relaxed_in": "r²SCAN", "starting_structure": "a calculated one from the Open Quantum Materials Database"}, "values": {"mean_charges_e": {"W": 1.28, "Rh": -0.25, "Ir": -0.51}, "mean_basin_volumes_Å3": {"W": 12.3, "Rh": 13.8, "Ir": 15.6}}, "ground_state": {"method": "r²SCAN", "program": "our DFT code", "energy_above_hull_meV_per_atom": 0, "magnetic_order": "none"}, "run_times": {"this_property": ["Our DFT code, r²SCAN single point with Bader charges (8 atoms, 768 k-points): 36 s on 4 vCPUs (AMD EPYC)."]}}